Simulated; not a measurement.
{"formula": "CaZrNi10", "space_group": "Pmmm", "property": "magnetocrystalline anisotropy and orbital moments", "method": {"name": "r²SCAN with spin–orbit coupling, in the projected form, by second variation, summed by tetrahedra, without the spins' canting", "program": "dft", "known_error": "On 20 ferromagnetic metals in our tests, given their measured structures and orders, it had the measured easy direction for 16 and the anisotropy constant within a factor of two for 10, but another order can reverse its sign. r²SCAN has no unique form for spins that can tilt. On 60 random magnets with small cells, in the DFT code but with smearing, older PAW data and coarser k-meshes, the spin–orbit part in its multicollinear form, which we trust less, differed from the projected form's by a median of 21%, and had the other sign for 6."}, "notes": ["The anisotropy field is 2K/M, the magnetic hardness is √(K/μ₀M²), and the bound on the energy product is for a coercivity as large as that field.", "The anisotropy is for 0 K, and includes the dipolar energy. We haven't tested the orbital moments against measurements.", "An element's sites are numbered as they come in the structure.", "The remaining notes are on the crystal's structure and ground state.", "r²SCAN can give a metal moments that are too large, or that the real one lacks, and can choose the wrong order."], "structure": {"cell": {"a": 3.905, "b": 4.788, "c": 8.294}, "sites": [["Ca", "1a", 0, 0, 0], ["Zr", "1g", 0, 0.5, 0.5], ["Ni", "1d", 0.5, 0, 0.5], ["Ni", "1f", 0.5, 0.5, 0], ["Ni", "2q", 0, 0, 0.3403], ["Ni", "2r", 0, 0.5, 0.1763], ["Ni", "4v", 0.5, 0.2553, 0.2584]], "relaxed_in": "r²SCAN", "starting_structure": "a calculated one from the Alexandria database"}, "values": {"anisotropy_constant_MJ_per_m3": 0.38, "anisotropy_energy_meV_per_magnetic_atom": 0.037, "easy_axis": "a", "hard_axis": "b", "direction_is_clear_of_the_k_point_error": true, "anisotropy_field_T": 3.4, "magnetic_hardness_parameter": 2.44, "bound_on_the_energy_product_kJ_per_m3": 16, "spin_magnetisation_T": 0.28, "orbital_moments_μB": {"spins along a": {"Zr": -0.005, "Ni1": 0.031, "Ni2": 0.047, "Ni3": 0.02, "Ni4": 0.026, "Ni5": 0.037}, "spins along c": {"Zr": -0.007, "Ni1": 0.034, "Ni2": 0.04, "Ni3": 0.023, "Ni4": 0.036, "Ni5": 0.032}}}, "ground_state": {"method": "r²SCAN", "program": "dft", "energy_above_hull_meV_per_atom": 15, "magnetic_order": "ferromagnetic"}, "notes_on_the_results": {"notes": ["Spin–orbit coupling is added to the collinear state by second variation. In r²SCAN the spin moments within atomic spheres are Ca −0.04, Zr −0.12, Ni1 0.49, Ni2 0.54, Ni3 0.36, Ni4 0.43, Ni5 0.50 μB.", "The easiest direction is a. Spins along c cost 0.0367 meV per magnetic atom more, and along b, the hardest, 0.0411. The barrier between the first two is K = 0.379 MJ/m³, to within about 0.034 from the k-points and how they are summed.", "In meV per magnetic atom, the energy along c less that along a is made of +0.0377 from spin–orbit coupling in second variation with smearing, −0.0018 from removing the smearing and +0.0008 from the dipolar fields between the atoms (without a sample's shape). Half the change in each element's spin–orbit energy is Ca +0.0000, Zr −0.0007, Ni +0.0383. That splits what two elements cause together equally between them, and would add up to the first part if second order were exact.", "Orbital moments are means over a site's atoms, projected on orthogonalised (Löwdin) atomic orbitals, in second variation, and positive where parallel to the atom's spin.", "The dipolar part is summed over the spin density of the run without spin–orbit coupling. It leaves out each atom's field on itself, taking an atom to be all the points that lie nearest to it.", "In its projected form, r²SCAN sees the spin density only along the direction that is being tested, so a tilt of the spins away from that direction has no exchange field. Symmetry lets the spins cant when they lie along some of these directions. The projected form leaves out the energy of that canting, which can exceed the whole anisotropy, and reverse its sign.", "The finest k-mesh has 2,048 points. The directions' energies are summed on it by tetrahedra, which have no smearing but converge more slowly with the k-mesh. The density, the spin and orbital moments and the elements' shares have a Gaussian smearing of 0.1 eV. The PAW data and the cutoff, of 528 eV, are the defaults of the DFT code."]}, "run_times": {"this_property": ["r²SCAN single point (12 atoms, 256 k-points, spin-polarised): 24 s on 8 vCPUs (Intel Xeon).", "NumPy and SciPy, dipolar sum over the spin density: 4 s on 8 vCPUs (Intel Xeon).", "r²SCAN single point with force-theorem magnetic anisotropy, continued from the converged state (12 atoms, 256 k-points, 2,048-point k-mesh for the non-self-consistent bands, spin-polarised): 3.8 min on 8 vCPUs (Intel Xeon).", "Together these used 34 vCPU-minutes."]}}